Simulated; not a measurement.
{"property": "capture of carriers at a defect's level", "host": "β-Ga₂O₃", "formula": "Ga2O3", "space_group": "C2/m", "defect": "Al on a site of Ga next to an interstitial O", "symbol": "Al_Ga–O_i", "level": "(+2/+1)", "lies_on": "site 1 of Ga's 2 kinds (4 O at a mean 1.84 Å in the crystal)", "method": "Every value is calculated by DFT, and not measured, in our plane-wave PAW DFT code. Each is under its method's name: the screened hybrid HSE06; DD-r²SCAN, which is r²SCAN with a share of 1/ε∞ = 0.265 of unscreened exact exchange; the middle-range hybrid HISS; or plain r²SCAN, whose gap is too narrow. The cell has 170 sites, on r²SCAN's lattice, with one mean-value k-point and smooth cutoffs centred on 510 eV (HSE06 and HISS) and 540 eV (DD-r²SCAN and r²SCAN). Each charge's start came from a search of many sites, shapes and spins in r²SCAN and HSE06, on an earlier build. HSE06 relaxed those starts. To find two states that a downhill path joins, one charge's structure is then given the other charge and relaxed. Each method relaxed both states at those spins, and followed each along the line through the minima, with closed shells kept unpolarised. Lower electronic states were searched for at both minima's structures, and not at the other points. The points take a looser SCF tolerance than the default, which moved a test's energy by under 0.2 meV. Where the carrier leaves its orbital on the defect, the difference of the two curves is extended as a straight line. Levels have Kumagai and Oba's correction (Phys. Rev. B 89, 195205), and count from that method's own band edges. The ions beyond the cell are added, as a second vibration that a point charge displaces, to the relaxation energies, Huang–Rhys factors, light, barriers and cross-sections. Cross-sections follow Alkauskas, Yan and Van de Walle (Phys. Rev. B 90, 075202), on each method's anharmonic curves. All take HSE06's electron–phonon coupling with the bands within 26 meV of the edge, uncorrected for the cell's charge, and a point charge's Sommerfeld factor at HSE06's harmonic mean mass. That analysis is by our own code. There is no spin–orbit coupling, dispersion term, vibrational entropy or narrowing of the gap by vibrations.", "lab_check": {"result": "This kind missed most of the marks that were set before it was compared with measurements. Only its levels passed. The figures are HSE06's, mostly for Si, Ge and GaN, and no gate oxide or silicon nitride was checked.", "levels": "Passed in HSE06 and DD-r²SCAN, and missed in the other two. 55 of 57 were found, and missed by 0.13 eV on average (10% of the gap), and by up to 0.67. DD-r²SCAN's missed by 0.13, HISS's by 0.18 and r²SCAN's by 0.28. Differences within a host missed by 0.14 eV, which is 90% of their mean size, though those over 0.2 eV had the right sign in 93% of pairs. The only three in oxides (Ga₂O₃ and ZnO) were all about 0.4 eV too shallow (34 to 71% of their depth). HSE06's gaps of GaN and AlN are 8% too narrow, and the other hybrids' 5 to 16% too wide. Oxides' gaps may be further off.", "relaxation_energies": "Missed. 20 were too large by 0.17 eV on average (53% of the measured mean), as an offset and not a factor, and the other hybrids' were larger still. In GaN about 0.07 eV of that comes from how the measured ones are defined. Changes within a host were good to 28%, and those over 0.1 eV had the right sign in 96% of pairs. Ten phonon energies were 37% too low, largely as they leave out the ions beyond the cell.", "light": "Missed. All 16 energies were too low, by 0.45 eV on average (17%; DD-r²SCAN's missed by 12% and HISS's by 11%) and by up to 1.3 in ZnO, though changes over 0.2 eV within a host all had the right sign. Ten widths in GaN were within 11% on average, but their order was unreliable.", "cross_sections": "Missed badly. 30 of 44 got a value. The 16 that release under three times their relaxation energy were off by a median factor of 10, and by up to 10⁵. The other 14 were off by a median factor of about 6,000, and by up to 10¹⁰ or more, nearly all too low, as were all 7 at attractive centres.", "barriers": "Missed. The cross-sections' own had a value for only 11, which missed by 0.02 eV on average, or as much as their size. Of the 16 classical barriers on the curves, 8 were under 0.1 eV, and the rest were 0.12 to 2.3 eV. So a high barrier or a small cross-section here doesn't show that the real capture is slow."}, "known_error": "A random sample, of 69 levels of 25 defects, was repeated in HSE06 in a cell about twice as large, at one k-point. In gaps over 2 eV the levels moved by 0.3% of the gap on average, the relaxation energies by 1.5% of their mean and the barriers by 5% of theirs. In narrower gaps those were 1.3%, 7% and 27%, the last mostly in a few cases. Cross-sections typically moved under twofold, but at worst by over 10⁵ (in Ge). By the later, fuller set of those repeats, about one in nine distances between the minima, and one in seven Huang–Rhys factors, moved by 10% or more. Searching 26 crossings in all coordinates changed their barriers by about 20% of their mean, and lowered 5 by over 0.1 eV. In a small cell, VASP's HSE06 repeated 172 sums of the two relaxation energies to 0.3% of their mean in the wider gaps, and to 0.5% in the narrower. In one more it ended in another electronic state, and was 55% higher. A barrier that rests on an extended curve is rough. Searching 61 defects again, with three times the random moves, found a lower state at 7 of their 183 stable charges (4%).", "definitions": "Q is the mass-weighted distance along the straight line from the higher charge's minimum (x = 0) to the lower's (x = 1). A charge's relaxation energy is its energy at the other's structure above its own minimum. Its phonon energy is from the cell's curvature along Q about that minimum, and its Huang–Rhys factor counts the phonons in its relaxation. A barrier on the curves is the least classical energy at which the two states meet, with the carrier at its band's edge. Tunnelling or a crossing off the line can make a real activation energy far lower, and a repulsive centre's field adds to it. Marcus's is (released − λ)²/4λ, for the mean relaxation energy λ, where the two are within twofold. A capture is inverted if it releases more than the final charge's relaxation energy. Light's energies are vertical ones, between the level and that band's edge. They're given where they lie in the gap and both charges keep the carrier on the defect, and don't show that it glows. A width is at half height, for a Gaussian. It takes one vibration along the line for all those in the cell, and so is narrower than they would give wherever soft and stiff ones both take part. A cross-section is for direct capture by many phonons alone, into one final structure, and is the coefficient over √(3kT/m), with the density-of-states mass. It leaves out capture through excited or hydrogen-like states, other vibrations, Auger capture and light, so a real one can be far larger. The carrier is taken to be in its band, though many oxides trap holes by themselves. A host's atom between the sites, with an empty site beside it, has sometimes just swung aside by about 1 Å, with its bonds whole. A small v is a vacancy.", "notes_with_values_in_HSE06_unless_they_name_another_method": ["In this host HSE06 traps a hole with no defect, about 0.24 eV from its band's edge. So a defect binds one only by as much as its level is deeper than that.", "Some of these results are doubtful; see the notes after them."], "band_gap_eV": {"HSE06": 4.21, "DD-r²SCAN": 5.54, "HISS": 5.39, "r²SCAN": 3.02}, "level_above_valence_band_eV": {"HSE06": 0.58, "DD-r²SCAN": 1.16, "HISS": 1.01, "r²SCAN": -0.3}, "distance_between_the_minima_u½Å": {"HSE06": 6.42, "DD-r²SCAN": 6.31, "HISS": 6.23, "r²SCAN": 6.75}, "longest_move_of_an_atom_Å": {"HSE06": 0.97, "DD-r²SCAN": 0.95, "HISS": 0.92, "r²SCAN": 1.05}, "part_of_each_relaxation_energy_from_ions_beyond_the_cell_eV": 0.3, "states": [{"charge": 2, "net_spin_μB": 2, "structure_in_HSE06": "One Al lies between the sites, with 6 O at 1.78 to 2.22 Å and 1 Ga at 2.55 Å. One O lies 0.80 Å from a 3-fold site of O, with 1 O at 1.19 Å. A 4-fold site of Ga is empty, 1.36 Å from the Al and 1.64 Å from the O. Those two atoms are 2.94 Å apart. Of the host's other atoms, these have drawn apart: O–Ga from 1.94 to 3.04 Å.", "relaxation_is_a_rough_one_from_an_extended_curve_in": "HSE06, DD-r²SCAN, HISS and r²SCAN", "relaxation_energy_eV": {"HSE06": 1.66, "DD-r²SCAN": 1.94, "HISS": 2.14, "r²SCAN": 1.02}, "phonon_energy_meV": {"HSE06": 32, "DD-r²SCAN": 32, "HISS": 32, "r²SCAN": 32}, "Huang_Rhys_factor": {"HSE06": 46.0, "DD-r²SCAN": 55.0, "HISS": 61.0, "r²SCAN": 26.0}}, {"charge": 1, "net_spin_μB": 1, "structure_in_HSE06": "One Al lies 0.39 Å from a 4-fold site of Ga, with 5 O at 1.73 to 2.20 Å. One O lies 0.84 Å from a 3-fold site of O, with 1 O at 1.30 Å, 1 Ga at 2.04 Å and 1 Al at 2.20 Å. Those two atoms are 2.20 Å apart. Of the host's other atoms, these have drawn apart: O–Ga from 1.94 to 2.88 Å.", "relaxation_energy_eV": {"HSE06": 2.11, "DD-r²SCAN": 2.34, "HISS": 2.4, "r²SCAN": 1.88}, "phonon_energy_meV": {"HSE06": 42, "DD-r²SCAN": 43, "HISS": 43, "r²SCAN": 40}, "Huang_Rhys_factor": {"HSE06": 47.0, "DD-r²SCAN": 51.0, "HISS": 52.0, "r²SCAN": 44.0}}], "electron_capture": {"reaction": "Al_Ga–O_i(+2) + e⁻ → Al_Ga–O_i(+1)", "centre": "attractive", "energy_released_eV": {"HSE06": 3.62, "DD-r²SCAN": 4.38, "HISS": 4.38, "r²SCAN": 3.32}, "barrier_on_the_curves_eV": {"HSE06": 1.08, "DD-r²SCAN": 1.96, "HISS": 1.83, "r²SCAN": 1.06}, "Marcus's_barrier_eV": {"HSE06": 0.4, "DD-r²SCAN": 0.59, "HISS": 0.49, "r²SCAN": 0.6}, "emitted_light_eV": {"HSE06": 1.52, "DD-r²SCAN": 2.04, "HISS": 1.98, "r²SCAN": 1.44}, "its_width_at_0_K_eV": {"HSE06": 0.44, "DD-r²SCAN": 0.45, "HISS": 0.46, "r²SCAN": 0.42}, "doubts_on_the_cross_section": "The coupling along the line is very weak, as it is where symmetry forbids it, so other vibrations, or a band just past the edge, may carry the capture. An attractive centre often captures much faster through its hydrogen-like states.", "direct_multiphonon_cross_section_at_300_K_cm²": {"HSE06": 1.1e-24, "DD-r²SCAN": "under 1e-24", "HISS": "under 1e-24", "r²SCAN": 1.8e-24}, "in_HSE06": {"coupling_eV_per_u½Å": 0.0016, "coupling_taken_at": "Al_Ga–O_i(+2)", "Sommerfeld_factor_at_300_K": 15.0, "coefficient_at_300_K_cm³_per_s": 2.4e-17, "cross_section_cm²": {"150 K": "under 1e-24", "450 K": 5.6e-24}}}, "hole_capture": {"reaction": "Al_Ga–O_i(+1) + h⁺ → Al_Ga–O_i(+2)", "centre": "repulsive", "energy_released_eV": {"HSE06": 0.58, "DD-r²SCAN": 1.16, "HISS": 1.01, "r²SCAN": -0.3}, "barrier_rests_on_an_extended_curve_in": "DD-r²SCAN, HISS and r²SCAN", "barrier_on_the_curves_eV": {"HSE06": 0.44, "DD-r²SCAN": 0.19, "HISS": 0.31, "r²SCAN": 0.86}, "Marcus's_barrier_eV": {"HSE06": 0.22, "DD-r²SCAN": 0.11, "HISS": 0.17, "r²SCAN": 0.53}, "absorbed_light_that_frees_the_carrier_eV": {"HSE06": 2.69, "DD-r²SCAN": 3.5, "HISS": 3.41, "r²SCAN": 1.59}, "doubts_on_the_cross_section": "A point charge overstates the repulsion of so heavy or weakly screened a carrier.", "direct_multiphonon_cross_section_at_300_K_cm²": {"HSE06": "under 1e-24", "DD-r²SCAN": 7.5e-23, "HISS": "under 1e-24", "r²SCAN": "under 1e-24"}, "in_HSE06": {"coupling_eV_per_u½Å": 0.0043, "coupling_taken_at": "Al_Ga–O_i(+2)", "Sommerfeld_factor_at_300_K": 1.4e-05}}, "agreement_between_methods": {"the_level_lies": {"in the gap's lower half": "HSE06, DD-r²SCAN and HISS", "outside the gap": "r²SCAN"}, "the_lower_barrier_on_the_curves_is": {"the hole's": "HSE06, DD-r²SCAN, HISS and r²SCAN"}, "the_electron's_capture_is": {"inverted": "HSE06, DD-r²SCAN, HISS and r²SCAN"}, "the_hole's_capture_is": {"not inverted": "HSE06, DD-r²SCAN, HISS and r²SCAN"}, "range_of_λ_among_the_hybrids_as_percent_of_its_mean": 18}, "atoms_in_HSE06": {"orbital_that_takes_the_carrier": "By Löwdin's projections at x = 0.44 and one k-point, which can make like atoms differ, it has 38% on O1 (mostly p) and 35% on O2 (mostly p), and 1% on the half of the atoms that is furthest from the defect.", "bonds_and_near_distances_that_change_most_Å_from_+2_to_+1": ["O2–Al1 2.928 → 1.901", "O6–Al1 2.118 → 3.104", "O8–Al1 2.222 → 3.120", "O7–Al1 2.178 → 3.061", "O1–Al1 2.940 → 2.196", "Ga2–Al1 2.551 → 3.265"], "columns": "atom | place at x = 0, in Å from the defect's middle | move to x = 1, in Å | moments at x = 0 and 1, in μB | Bader charges likewise", "nearest_atoms": ["O1 | -0.67 0.41 -1.30 | -0.03 0.12 -0.14 | 0.88 0.49 | -0.07 -0.37", "Al1 | 0.61 -0.21 1.27 | -0.42 -0.05 -0.87 | 0.00 0.01 | 2.58 2.57", "O2 | -0.66 -0.79 -1.30 | 0.26 0.05 -0.04 | 0.87 0.38 | -0.07 -0.53", "O3 | 1.08 -1.65 0.34 | 0.01 -0.08 0.09 | 0.02 0.01 | -1.45 -1.48", "O4 | 1.07 1.25 0.36 | -0.02 0.00 0.00 | 0.02 0.01 | -1.45 -1.48", "O5 | -1.19 -0.20 1.45 | -0.06 -0.01 -0.07 | 0.00 0.00 | -1.48 -1.50", "O6 | 2.61 -0.20 1.98 | 0.20 0.00 0.10 | 0.00 0.00 | -1.43 -1.35", "O7 | 0.54 -1.57 2.97 | -0.07 -0.13 0.12 | 0.00 0.00 | -1.40 -1.34", "O8 | 0.55 1.19 3.00 | -0.06 0.12 0.09 | 0.00 0.00 | -1.40 -1.34", "Ga1 | 0.03 1.54 -3.13 | -0.04 -0.03 0.04 | 0.02 0.01 | 2.03 2.04", "O9 | -2.87 1.31 -0.51 | -0.03 0.00 -0.01 | 0.04 0.04 | -1.31 -1.32", "Ga2 | 1.68 -0.20 3.59 | -0.18 0.00 -0.19 | 0.00 0.00 | 1.95 1.97", "O10 | -1.90 1.31 -3.55 | -0.05 0.05 -0.06 | 0.02 0.00 | -1.33 -1.34"]}, "curves_in_HSE06": {"columns": "x | Q in u½Å | the cell's energy in eV above its own minimum, of Al_Ga–O_i(+2) | of Al_Ga–O_i(+1). Brackets mark a point that the curve leaves out, as one charge's electrons are changing their state there or before it, and a dash one that wasn't obtained.", "points": ["-0.55 | -3.51 | 2.645 | 5.694", "-0.43 | -2.75 | 1.443 | 4.262", "-0.30 | -1.96 | 0.640 | 3.197", "-0.19 | -1.19 | 0.209 | 2.492", "0.00 | 0.00 | 0.000 | 1.811", "0.11 | 0.71 | 0.054 | 1.552", "0.22 | 1.43 | 0.189 | 1.350", "0.33 | 2.14 | 0.367 | 1.167", "0.44 | 2.85 | 0.558 | 0.974", "0.56 | 3.57 | 0.737 | 0.757", "0.67 | 4.28 | 0.890 | 0.518", "0.78 | 5.00 | 1.006 | 0.278", "0.89 | 5.71 | (1.019) | 0.083", "1.00 | 6.42 | (0.937) | 0.000", "1.15 | 7.39 | (1.155) | 0.229", "1.24 | 7.94 | (1.557) | 0.638", "1.33 | 8.55 | (2.357) | 1.445", "1.42 | 9.13 | (3.556) | 2.655"]}, "repeats": {"HSE06_in_80_sites_at_one_k_point": {"note": "A relaxation energy is a rough one, from an extended curve.", "level_above_valence_band_eV": 0.86, "distance_u½Å": 6.61, "relaxation_energies_eV": [1.8, 2.13], "barriers_eV": {"electron": 0.61}}, "HSE06_in_340_sites_at_one_k_point": {"note": "A relaxation energy is a rough one, from an extended curve.", "level_above_valence_band_eV": 0.64, "distance_u½Å": 6.6, "relaxation_energies_eV": [1.85, 2.1], "barriers_eV": {"electron": 1.13}, "cross_sections_at_300_K_cm²": {"electron": "under 1e-24", "hole": "under 1e-24"}}}, "host_crystal": {"primitive_cell_Å": ["0.0000 3.0398 0.0000", "-1.3888 0.0000 5.6410", "6.1283 -1.5199 0.0022"], "supercell_matrix": [[-2, -2, -1], [-4, 1, 0], [1, -1, -2]], "nearest_image_Å": 12.6, "means_over_directions_in_r²SCAN": {"optical_permittivity": 3.78, "static_permittivity": 11.0, "mean_longitudinal_optical_phonon_meV": 80}, "masses_of_one_band_and_valley_in_HSE06": {"electron": {"density_of_states": 0.27, "harmonic_mean": 0.27}, "hole": {"density_of_states": 3.7, "harmonic_mean": 3.6}}}, "notes_on_the_results": {"notes_with_values_in_HSE06_unless_they_name_another_method": ["In Al_Ga–O_i(+2), Al has left its site.", "The search for starts, in HSE06 or r²SCAN, met a state a little under its own lowest Al_Ga–O_i(+2), at this charge or another, in which the host had rearranged further or another defect had formed. That state wasn't taken as a start.", "This Al_Ga–O_i(+1) lies 0.23 eV above the lowest that was found at that charge, which lies on site 2 of Ga's 2 kinds (6 O at a mean 2.00 Å in the crystal). The level between the two charges' lowest states, which needs a change of site, is at 0.35 eV from the valence band's edge.", "In HSE06, DD-r²SCAN, HISS and r²SCAN an atom moves by over 0.6 Å, so one straight vibration describes the change only roughly.", "In DD-r²SCAN and HISS the carrier changes its orbital on the defect between the minima. The curves keep to one orbital, so barriers beyond that change are less sure.", "In r²SCAN the level lies outside the gap, so one of the two charges would give up its carrier to a band."]}, "run_times": ["HSE06 relaxation and search for lower electronic states in our DFT code, 4 runs (171 atoms): 28 to 51 s each on one H100.", "HSE06 in our DFT code: both charges' relaxations, the points of both curves, and the searches for lower electronic states, 3 runs (81 to 341 atoms): 130 to 1,117 s each on one H100.", "HSE06 relaxation of the perfect supercell, and band edges in the primitive cell, in our DFT code, 3 runs (80 to 340 atoms): 13 to 27 s each on one H200.", "HSE06 electron–phonon couplings with the band edges in our DFT code, 2 runs (171 to 341 atoms): 110 to 566 s each on one H100.", "DD-r²SCAN in our DFT code: both charges' relaxations, the points of both curves, and the searches for lower electronic states (171 atoms): 437 s on one H100.", "DD-r²SCAN relaxation of the perfect supercell, and band edges in the primitive cell, in our DFT code (170 atoms): 17 s on one H200.", "HISS in our DFT code: both charges' relaxations, the points of both curves, and the searches for lower electronic states (171 atoms): 418 s on one H100.", "HISS relaxation of the perfect supercell, and band edges in the primitive cell, in our DFT code (170 atoms): 51 s on one H200.", "r²SCAN in our DFT code: both charges' relaxations, the points of both curves, and the searches for lower electronic states (171 atoms): 1,816 s on 32 vCPUs (Intel Xeon 6975P-C).", "r²SCAN relaxation of the perfect supercell, and band edges in the primitive cell, in our DFT code (170 atoms): 20 s on 32 vCPUs (AMD EPYC).", "HSE06 search for the two states' crossing in all coordinates, in our DFT code (171 atoms): 1,228 s on one H100."]}